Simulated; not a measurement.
{"formula": "WOF4", "space_group": "P-1", "property": "relaxed structure and ground state", "method": {"name": "r²SCAN+D4", "program": "dft", "in_general": "The crystal is relaxed with density functional theory in a plane-wave PAW code, using r²SCAN+D4, with spin. That is r²SCAN, a meta-GGA functional, with the D4 correction for dispersion forces. DFT starts from a learned potential's guess (PET-MAD or PET-OMat) where that lies near the starting structure, and from the starting structure too where the guess goes far. A few collinear magnetic orders are tried wherever a moment survives, and the relaxation keeps the starting symmetry unless such an order lowers it. All this is at 0 K, for perfectly ordered crystals, without zero-point energy, spin–orbit coupling or a Hubbard U. D4 adds an attraction between pairs of atoms, whose strength goes by their elements, their numbers of neighbours and their estimated charges, and a term for triples. For many elements the pairs' strength can change abruptly with the number of neighbours, which put steps of up to 40 meV per atom in the energies of their measured crystals as we scaled the cells. Such steps turned up with Be, Na, Mg, K, Ca, Cr, Mn, Fe, Co, Ni, Rb, Sr, Tc, Ru, Pd, In, Sn, Cs, Ba, Eu, Re, Os, Tl and Pb, though seldom with some of them. Smaller ones, of up to about 7 meV per atom, also turned up with some of the other elements, most often Mo and W.", "caveats": ["The real crystal has rings of four W joined through F, with O and F mixed on outer sites. This is an ordered model of it, in P-1."]}, "structure": {"cell": {"a": 5.001, "b": 8.573, "c": 8.596, "alpha": 112.49, "beta": 93.91, "gamma": 94.1}, "sites": [["W", "2i", 0.0212, 0.1952, 0.2762], ["W", "2i", 0.2688, 0.7215, 0.2462], ["O", "2i", 0.1351, 0.1694, 0.0905], ["O", "2i", 0.3749, 0.5335, 0.2204], ["F", "2i", 0.0878, 0.3426, 0.8438], ["F", "2i", 0.1136, 0.5988, 0.6686], ["F", "2i", 0.1292, 0.777, 0.463], ["F", "2i", 0.1143, 0.9865, 0.2922], ["F", "2i", 0.3243, 0.2986, 0.4256], ["F", "2i", 0.3245, 0.9126, 0.7901], ["F", "2i", 0.3526, 0.7425, 0.0503], ["F", "2i", 0.4346, 0.1306, 0.6342]], "relaxed_in": "r²SCAN+D4", "starting_structure": "a guess, made by exchanging O and F in an entry of the Crystallography Open Database", "before_relaxation": {"space_group": "P-1", "cell": {"a": 5.15, "b": 8.676, "c": 8.676, "alpha": 112.42, "beta": 93, "gamma": 93}, "sites": [["W", "2i", 0, 0.2059, 0.2941], ["W", "2i", 0.2649, 0.7368, 0.2368], ["O", "2i", 0.1081, 0.1684, 0.1078], ["O", "2i", 0.3448, 0.5554, 0.228], ["F", "2i", 0.0782, 0.3331, 0.8331], ["F", "2i", 0.1081, 0.6078, 0.6684], ["F", "2i", 0.1285, 0.7816, 0.4734], ["F", "2i", 0.1285, 0.9734, 0.2816], ["F", "2i", 0.3103, 0.2844, 0.4224], ["F", "2i", 0.3103, 0.9224, 0.7844], ["F", "2i", 0.3448, 0.728, 0.0554], ["F", "2i", 0.4419, 0.1355, 0.6355]]}}, "values": {"volume_Å3_per_atom": 14.08, "density_g_per_cm3": 5.42, "formation_energy_eV_per_atom": -2.781, "band_gap_eV": 4.92, "least_direct_gap_eV": 4.92, "magnetic_order": "none"}, "notes_on_the_results": {"notes": ["Relaxed WOF₄: space group P-1, 24 atoms in the primitive cell, 14.08 Å³ per atom, 5.42 g/cm³", "Neighbours: W1 and W2 have 1 O at 1.67 Å and 5 F (4 at 1.83 to 1.93 and 1 at 2.34 to 2.35 Å) [WOF₅ octahedron, uneven bonds, angles 78 to 102°]. O1 and O2 have 1 W at 1.67 Å. F1, F2, F5, F6, F7 and F8 have 1 W at 1.83 to 1.85 Å. F3 and F4 have 2 W (1 at 1.93 and 1 at 2.34 to 2.35 Å) (166 to 171° apart).", "The strongest bonds, judged by their lengths, form separate W₄O₄F₁₆ groups, and the shortest contact between those is F–F at 2.69 Å.", "DFT ends in this structure both from the starting structure and from a learned potential's guess.", "Formation energy: −2.781 eV per atom, from bcc W (space group Im-3m), O₂ molecules and F₂ molecules.", "Magnetism: no moments survive from a start with parallel spins.", "Band gap (r²SCAN+D4): 4.92 eV, direct, at the zone-boundary point k = (0.5, −0.5, 0.5). The conduction bands are as low at a point near k = (0.41, −0.48, 0.3), to within 0.01 eV. Here k is in the reciprocal axes of the conventional cell."]}, "run_times": {"this_calculation": ["The learned potential PET-MAD, first guess at the structure, which DFT may not use (24 atoms): 15 s on 4 vCPUs (AMD EPYC).", "r²SCAN+D4 single point, 2 runs (24 atoms, 36 k-points, spin-polarised): 7 to 15 s each on 16 vCPUs (AMD EPYC).", "r²SCAN+D4 relaxation, 4 runs (24 atoms): from 5 s (16 k-points, 5 steps) to 17 s (36 k-points, 9 steps) on 16 vCPUs (AMD EPYC), summing to 46 s.", "r²SCAN+D4 single point with band energies, 2 runs (24 atoms, 36 k-points): 6 s (bands at 38 k-points) and 38 s (bands at 113 k-points) on 16 vCPUs.", "Together these used 31 vCPU-minutes."]}}